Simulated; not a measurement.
{"formula": "Ti4CN2", "space_group": "Cmcm", "property": "optical response and colour of a metal", "method": {"name": "r²SCAN", "program": "dft", "known_error": "In our tests on 21 metals, its reflectance near 633 nm missed the measured one by 4 percentage points in the median, but by 19 to 28 in copper, TiN and AuAl₂, and in an earlier test by 38 in VN."}, "notes": ["The spectrum is that of independent particles, without local fields or spin–orbit coupling. The free electrons' damping isn't calculated, but taken as 0.1 eV. The transitions between bands are smeared by 0.1 eV, and their lifetimes, which would smooth peaks and dips, are left out.", "A reflectance is a flat surface's at normal incidence, and the colour is that of its mirror reflection in daylight. They and ε are means over polarisations. The film is free-standing and has that mean ε, and the sunlight is AM1.5G. The sphere is far smaller than the wavelength, and a value for a range is a mean over photon energy.", "The lowest plasmon is taken as the first energy at which ε₁ rises through zero with an ε₂ under 2, or under 5 if that zero is sharp. The strongest peak of energy loss can lie far higher. Over 8 eV ε₁ often grazes zero, so the plasmon can be many eV wide, and another zero could have counted. Its energy hasn't been tested against measurement."], "structure": {"cell": {"a": 2.999, "b": 9.801, "c": 10.083}, "sites": [["Ti", "4a", 0, 0, 0], ["Ti", "4c", 0, 0.4484, 0.25], ["Ti", "8f", 0, 0.2762, 0.6187], ["C", "4c", 0, 0.1012, 0.25], ["N", "8f", 0, 0.3626, 0.0654]], "relaxed_in": "r²SCAN", "starting_structure": "a calculated one from the Alexandria database"}, "values": {"unscreened_plasma_energy_of_free_electrons_eV": 2.34, "least_unscreened_plasma_energy_over_polarisations_eV": 1.91, "polarisation_of_plasmon_and_onset": "along a", "lowest_plasmon_eV": 13.37, "interband_onset_eV": null, "reflectance_percent": {"450 nm": 46, "550 nm": 53, "633 nm": 56, "650 nm": 57}, "permittivity_at_633_nm": {"ε1": -2.8, "ε2": 19}, "interband_ε2": {"0.5 eV": 76, "0.75 eV": 61, "1 eV": 48, "1.25 eV": 38, "1.5 eV": 27, "2 eV": 19, "3 eV": 11, "5 eV": 8.6}, "plasmonic_quality_−ε1/ε2_at_633_nm": 0.15, "colour_CIELAB": {"L*": 78, "a*": 0, "b*": 7, "C*": 7}, "sunlight_absorbed_by_an_opaque_piece_percent": 42, "daylight_through_a_10_nm_film_percent": 27, "width_of_hyperbolic_range_eV": 0.0, "absorption_of_a_small_sphere_in_water_um2_per_um3": {"400 to 700 nm": 19, "700 to 1350 nm": 4.7}, "mean_interband_ε2_from_800_to_2500_nm": 48}, "ground_state": {"method": "r²SCAN", "program": "dft", "energy_above_hull_meV_per_atom": 94, "magnetic_order": "none"}, "notes_on_the_results": {"notes": ["The free electrons' plasma energy is 2.34 eV (2.5 along a, 1.9 along b and 2.5 along c). The plasmon is given for light polarised along a, where the crystal conducts best. That polarisation's ε₁ first rises through zero at 0.30 eV, but with an ε₂ of 91 that is too damped to count as a plasmon. The lowest zero that is sharp, or has little loss, is the plasmon at 13.37 eV.", "Up to 8 eV, the mean ε₂ of the transitions between bands has a local peak of 9.9 at 5.6 eV. For light polarised along a, the ε₂ of the transitions between bands is already over 1 at 0.3 eV, the lowest energy that is looked at, so no onset is given. A clear window, in which it stays under 1 just above the plasmon, is looked for only where the plasmon lies under 5 eV.", "At 633 nm, depending on the polarisation, it reflects 54% along a, 59% along b and 55% along c, a contrast of 4 points by the unrounded values.", "The absorption of a small sphere of it in water has no strong, clear peak between 0.5 and 5 eV, but rises to 39 μm² per μm³ by 5 eV. The sphere's plasmon needs ε₁ near −3.5 and a small ε₂.", "From 5.74 eV to 6.94 eV, ε₁ is negative for one polarisation and positive for another, and that is the widest of several such stretches. But to count as hyperbolic it has to be larger in size than ε₂ in both, and no such range is 0.05 eV wide. Within that stretch it comes nearest at 6.03 eV, where ε is 0.50 + 8.6i along a, 1.6 + 9.4i along b and −1.7 + 9.8i along c."]}, "run_times": {"this_property": ["r²SCAN single point with independent-particle optics (14 atoms, 450 k-points, 90 empty bands): 52 min on 4 vCPUs (AMD EPYC)."]}}